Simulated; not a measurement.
{"formula": "Na2CaPbO4", "space_group": "P2/m", "property": "spin–orbit splittings at the band edges", "method": {"name": "r²SCAN with spin–orbit coupling", "program": "dft", "known_error": "In our tests on 11 semiconductors with no atom heavier than tellurium, r²SCAN's split-off energies were typically 5% under the measured ones (in Carrier and Wei, arXiv:cond-mat/0403409), while its gaps are usually too narrow, and its spin splittings have had only one test against measurement (Sakano et al., arXiv:1205.3005)."}, "notes": ["The bands, and so the gap, were made self-consistent with spin–orbit coupling, with no atom moved.", "The crystal has an inversion, which with time reversal keeps every level twofold, so no band's spins are split.", "Coordinates of k are in the reciprocal axes of the conventional cell.", "The remaining notes are on the crystal's structure and ground state.", "The gap in r²SCAN is typically 20 to 30% too narrow, by our tests."], "structure": {"cell": {"a": 5.785, "b": 3.371, "c": 5.824, "beta": 109.18}, "sites": [["Na", "1a", 0, 0, 0], ["Na", "1e", 0.5, 0.5, 0], ["Ca", "1f", 0, 0.5, 0.5], ["Pb", "1g", 0.5, 0, 0.5], ["O", "2m", 0.2627, 0, 0.7151], ["O", "2n", 0.2694, 0.5, 0.2732]], "relaxed_in": "r²SCAN", "starting_structure": "a calculated one from the Alexandria database"}, "values": {"r²SCAN_gap_without_the_coupling_eV": 1.6, "r²SCAN_gap_with_the_coupling_eV": 1.62, "valence_top_at": "zone-boundary point k = (0.5, 0, −0.5)", "conduction_bottom_at": "Γ", "valence_spin_splitting_meV": 0, "valence_spin_splitting_coefficient_α_eV_Å": 0, "conduction_spin_splitting_meV": 0, "conduction_spin_splitting_coefficient_α_eV_Å": 0}, "ground_state": {"method": "r²SCAN", "program": "dft", "energy_above_hull_meV_per_atom": 23, "magnetic_order": "none"}, "notes_on_the_results": {"notes": ["Without the coupling, neither edge is a threefold level that lies clear of the other bands, so no split-off energy is given."]}, "run_times": {"this_property": ["r²SCAN+SOC single point with band energies (8 atoms, 80 k-points, with a search for the band edges over many further k-points): 8 s on 16 vCPUs (Intel Xeon)."]}}